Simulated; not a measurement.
{"formula": "NaH2PO4", "space_group": "P2_1/c", "property": "electric field gradients and quadrupole couplings", "method": {"name": "r²SCAN", "program": "dft", "known_error": "In our tests on 74 crystals, 83 quadrupole couplings of various elements lay typically 10% from the measured ones, and within 25% four times in five, though small ones can be far off."}, "notes": ["The gradients are for atoms at rest. Vzz is the tensor's principal value of largest size. A coupling is the size of eQVzz/h, for the isotope's tabulated quadrupole moment Q (Stone, IAEA, INDC(NDS)-0833, 2021). A site's number counts its element's sites in the structure's order.", "Our tests had no ²H. Where water or a CH₃, NH₃ or NH₄ group turns, a measured coupling is an average, and can be far smaller.", "The remaining notes are on the crystal's structure and ground state.", "The gap in r²SCAN is typically 20 to 30% too narrow, by our tests."], "caution": "Some of these results are doubtful; see the notes after them.", "structure": {"cell": {"a": 6.811, "b": 13.407, "c": 7.286, "beta": 92.84}, "sites": [["Na", "4e", 0.1408, 0.0983, 0.5029], ["Na", "4e", 0.3534, 0.6023, 0.2659], ["H", "4e", 0.0025, 0.5316, 0.3435], ["H", "4e", 0.0525, 0.7264, 0.6504], ["H", "4e", 0.4478, 0.2335, 0.5227], ["H", "4e", 0.4864, 0.5939, 0.6172], ["P", "4e", 0.1759, 0.1298, 0.9859], ["P", "4e", 0.329, 0.6314, 0.8557], ["O", "4e", 0.0741, 0.0971, 0.1651], ["O", "4e", 0.0792, 0.2313, 0.9224], ["O", "4e", 0.1478, 0.0515, 0.8373], ["O", "4e", 0.1987, 0.5723, 0.9754], ["O", "4e", 0.2488, 0.725, 0.7653], ["O", "4e", 0.3906, 0.1542, 0.0325], ["O", "4e", 0.406, 0.5568, 0.7057], ["O", "4e", 0.4776, 0.1596, 0.5213]], "relaxed_in": "r²SCAN", "starting_structure": "a measured one from the Crystallography Open Database"}, "values": {"sites": {"Na1": {"Vzz_1e21_V_per_m2": 0.73, "asymmetry": 0.46, "Vzz_axis": "at 68° to its shortest bond (to O)", "isotope": "23Na", "quadrupole_coupling_size_MHz": 1.83, "highest_NQR_line_MHz": 0.948}, "Na2": {"Vzz_1e21_V_per_m2": 1.12, "asymmetry": 0.95, "Vzz_axis": "at 85° to its shortest bond (to O)", "isotope": "23Na", "quadrupole_coupling_size_MHz": 2.81, "highest_NQR_line_MHz": 1.6}, "H1": {"Vzz_1e21_V_per_m2": 2.1, "asymmetry": 0.17, "isotope": "2H", "quadrupole_coupling_size_MHz": 0.145, "highest_NQR_line_MHz": 0.115}, "H2": {"Vzz_1e21_V_per_m2": 2.11, "asymmetry": 0.16, "isotope": "2H", "quadrupole_coupling_size_MHz": 0.146, "highest_NQR_line_MHz": 0.115}, "H3": {"Vzz_1e21_V_per_m2": 2.39, "asymmetry": 0.15, "isotope": "2H", "quadrupole_coupling_size_MHz": 0.165, "highest_NQR_line_MHz": 0.13}, "H4": {"Vzz_1e21_V_per_m2": 2.71, "asymmetry": 0.1, "isotope": "2H", "quadrupole_coupling_size_MHz": 0.188, "highest_NQR_line_MHz": 0.145}, "P1": {"Vzz_1e21_V_per_m2": -2.77, "asymmetry": 0.66}, "P2": {"Vzz_1e21_V_per_m2": -5.07, "asymmetry": 0.65}, "O1": {"Vzz_1e21_V_per_m2": 11.5, "asymmetry": 0.75, "isotope": "17O", "quadrupole_coupling_size_MHz": 7.09, "highest_NQR_line_MHz": 1.95}, "O2": {"Vzz_1e21_V_per_m2": 11.3, "asymmetry": 0.82, "isotope": "17O", "quadrupole_coupling_size_MHz": 6.99, "highest_NQR_line_MHz": 1.9}, "O3": {"Vzz_1e21_V_per_m2": 8.2, "asymmetry": 0.22, "isotope": "17O", "quadrupole_coupling_size_MHz": 5.08, "highest_NQR_line_MHz": 1.51}, "O4": {"Vzz_1e21_V_per_m2": 8.11, "asymmetry": 0.05, "isotope": "17O", "quadrupole_coupling_size_MHz": 5.02, "highest_NQR_line_MHz": 1.51}, "O5": {"Vzz_1e21_V_per_m2": 8.31, "asymmetry": 0.35, "isotope": "17O", "quadrupole_coupling_size_MHz": 5.14, "highest_NQR_line_MHz": 1.51}, "O6": {"Vzz_1e21_V_per_m2": 8.27, "asymmetry": 0.3, "isotope": "17O", "quadrupole_coupling_size_MHz": 5.12, "highest_NQR_line_MHz": 1.51}, "O7": {"Vzz_1e21_V_per_m2": 11.1, "asymmetry": 0.88, "isotope": "17O", "quadrupole_coupling_size_MHz": 6.89, "highest_NQR_line_MHz": 1.86}, "O8": {"Vzz_1e21_V_per_m2": 10.9, "asymmetry": 0.84, "isotope": "17O", "quadrupole_coupling_size_MHz": 6.76, "highest_NQR_line_MHz": 1.84}}}, "ground_state": {"method": "r²SCAN", "program": "dft", "energy_above_hull_meV_per_atom": 0, "magnetic_order": "none"}, "notes_on_the_results": {"notes": ["Where the asymmetry is near 1, Vzz's sign and axis say little.", "The remaining notes are on the crystal's structure and ground state.", "Learned potentials relaxed some other structures of this formula and put them higher, and DFT didn't calculate them, so one may still be lower."]}, "run_times": {"this_property": ["r²SCAN single point with electric field gradients (64 atoms, 60 k-points): 18 s on 16 vCPUs (AMD EPYC)."]}}